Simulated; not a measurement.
{"formula": "InAsS4", "space_group": "I-4", "property": "point defect", "of": {"defect": "In on As's site"}, "method": {"name": "r²SCAN+rVV10 supercell at one k-point, searched from several starting structures in PBEsol, corrected for its size, and set against HSE06's band edges", "program": "VASP 6.6.1, with our DFT code for the band edges and the permittivity, and pydefect 0.10.1 for the correction"}, "notes": ["Charges from +4 to −2 were calculated, in a supercell of 48 atoms whose images lie 11.4 Å apart. There, at one mean-value k-point, away from Γ, VASP relaxed 23 defect structures with PBEsol, and then, with r²SCAN+rVV10, the best at each charge that the defect held. A relaxation stops, often at its first step in the second functional, once it is predicted to gain under 4 meV more in the first or 8 meV in the second, and that gain is counted. One that runs out of steps may have up to 50 meV left. The size correction (after Kumagai and Oba) uses a static permittivity of 8.3 to 10.5 by axis.", "The remaining notes are on the crystal's structure and ground state.", "The gap in r²SCAN+rVV10 is typically 20 to 30% too narrow, by our tests."], "caution": "Some of these results are doubtful; see the notes after them.", "values": {"stable_charges": null, "transition_levels": null, "formation_energy_with_fermi_level_at_valence_band_top_eV": null, "formation_energy_with_fermi_level_in_mid_gap_eV": null}, "structure": {"cell": {"a": 5.703, "c": 9.33}, "sites": [["In", "2a", 0, 0, 0], ["As", "2c", 0, 0.5, 0.25], ["S", "8g", 0.2063, 0.2518, 0.3744]], "relaxed_in": "r²SCAN+rVV10", "starting_structure": "a calculated one from the Alexandria database"}, "ground_state": {"method": "r²SCAN+rVV10", "program": "our DFT code", "energy_above_hull_meV_per_atom": 84, "magnetic_order": "none"}, "notes_on_the_results": {"notes": ["The band edges are HSE06's, by our DFT code, 2.9 eV apart. Aligned by the mean electrostatic potential, HSE06's valence-band top lies 0.43 eV below r²SCAN+rVV10's, and its conduction-band bottom 0.36 eV above r²SCAN+rVV10's, whose gap is 2.15 eV with the supercell's settings. Unless it is said below, a deep level stays put while those edges move, so its depth changes by that edge's shift.", "The defect's levels aren't settled, since at a charge of +4 the whole cell rearranged. Started from the same rearrangement, the perfect supercell gains nothing that matters in PBEsol, so the rearrangement is the defect's own, and reaches too far for this cell.", "The study goes on without counting those runs of the defect, so none of the numbers below is settled. That leaves no calculated state at a charge of +4, though one there may be stable. It may lie far lower, so any formation energy below may be far too high, and any charge beyond those that were calculated is a guess. As the Fermi level rises through the gap, the defect's charge goes from +2 to 0, then −1, then −2. (+2/0) lies 1.07 eV above the valence-band top and 1.87 eV below the conduction-band bottom. It takes more than one electron at once (negative U), and there the charge +1 lies 0.51 eV higher. (0/−1) isn't settled: it comes out 1.28 eV above the valence-band top and 1.65 eV below the conduction-band bottom, but would move towards the trapped hole's level by as much as that one is too deep. The crossing (0/−2) doesn't depend on that, and lies 1.45 eV above the valence-band top. (−1/−2) lies 1.62 eV above the valence-band top and 1.31 eV below the conduction-band bottom: its hole traps itself on a single S (one with 2 In neighbours). That comes from the closed shell's own orbital, counted from the band edge, which avoids the self-interaction that spreads such a carrier. This level moves with that edge, so HSE06's shift is no part of its depth.", "At a charge of −2, it has 4 S at 2.44 Å, where As had 4 S at 2.18 Å. At a charge of 0, it has 3 S at 2.37 to 2.44 Å, where As had 4 S at 2.18 Å (of which 1 S is now 2.94 Å away), and lies 0.4 Å off the site, and 2 S atoms have moved 0.9 Å off their sites, and two S have formed a bond of 2.07 Å. At a charge of +2, it has 5 S at 2.46 to 2.79 Å, where As had 4 S at 2.18 Å (of which 1 S is now 3.36 Å away), and lies 2.1 Å off the site, and 2 S atoms have moved 1.0 to 1.2 Å off their sites, and two S have formed a bond of 2.07 Å. At a charge of −1 the defect has the trapped hole. 63% of its orbital is on one S, with 18% in all on two more S nearby. The first S's 2 bonds to In, of 2.37 to 2.44 Å, lengthen by 0.11 Å. The S moves 0.39 Å relative to those neighbours.", "Formation energy, not settled: 2.08 eV with the Fermi level in mid-gap (0.13 eV at the valence-band top and −0.70 eV at the conduction-band bottom), under the conditions of growth that favour the defect most, with chemical potentials, counted from the elements at 0 K, of −1.93 eV for In and −0.43 eV for As, in equilibrium with solid As₂S₃ from the Materials Project and solid In₂S₃ from the Materials Project. Where the energy is below zero, the defect would form until it had moved the Fermi level. These energies put the crystal 84 meV per atom above its competing phases of other formulas, so it is taken as level with them, which narrows the chemical potentials' range or fixes them.", "At a charge of −1 the defect can capture an electron from the conduction-band bottom, which frees 1.31 eV. Its luminescence isn't settled, since its levels aren't, so these numbers are only for information. The atoms then move, by 5.5 amu^½ Å in mass-weighted distance, and give 0.46 eV to phonons, so the emission peaks at 0.85 eV. Of that relaxation, 0.09 eV is the correction for the cell's size, mostly for the ions' polarisation beyond it. The motion and its forces are only those within the cell. By the forces that set off that motion, the phonons' mean energy is 26 meV, and so the Huang–Rhys factor is 18. That makes the band 0.26 eV wide at half its height in the cold, and 0.38 eV at 300 K. The two states' parabolas cross 0.39 eV up, which is the classical barrier to capture without light. Any error in HSE06's gap passes into these energies.", "At a charge of +4, +2, 0 and −2 at least one starting structure didn't settle, or rearranged the whole cell, and is left out.", "These further numbers aren't settled. A state at a charge of +4 isn't counted, since the whole cell rearranged. If it is counted, then by r²SCAN+rVV10's own states, at +4, +3, +2, +1, 0, −1 and −2, without the trapped one, (+4/+2) lies 0.08 eV above the valence-band top.", "At a charge of +2 it has moved so far that it is really an interstitial beside a vacancy. This In has no valence electron left to give once the defect's charge is −2, so at 0 and +2 the further holes are on the host's atoms. Only the nearest neighbours are listed, so longer bonds may be left out."], "on_the_method": {"known_error": "This sort of defect wasn't checked systematically, but donors' levels deeper than 0.1 eV were 0.4 eV from measured ones on average, and anion vacancies' 0.6 eV; formation energies were 0.5 eV off for Schottky and Frenkel pairs, nearly all in halides, and a like calculation of neutral oxygen vacancies was 0.8 eV off."}}, "run_times": {"this_property": ["Our DFT code, r²SCAN single point, 2 runs (6 atoms): 6 s (4×4×4 k-mesh) and 8 s (245 k-points) on 4 vCPUs.", "Our DFT code, r²SCAN single point with band energies, 2 runs (6 atoms, 4×4×4 k-mesh): 6 s (bands at 18 k-points) and 12 s (bands at 81 k-points) on 4 vCPUs (Intel Xeon 6975P-C).", "Our DFT code, HSE06 single point with band energies (6 atoms, 4×4×4 k-mesh, bands at 2 k-points): 19 s on 16 vCPUs (AMD EPYC).", "Our DFT code, r²SCAN single point with band energies (6 atoms, 5×5×5 k-mesh, bands at 4 k-points): 7 s on 4 vCPUs (AMD EPYC).", "Our DFT code, r²SCAN DFPT Γ-point phonons, permittivity and Born charges with their ground state (6 atoms, 5×5×5 k-mesh, further k-points of its own for the field's response): 26 s on 4 vCPUs (Intel Xeon 6975P-C).", "pydefect, finite-size charge corrections, 33 runs: 2 to 5 s each on 4 vCPUs (AMD EPYC), summing to 89 s.", "Its runs, timed or not, include those on the perfect crystal, and any on an element, but not those behind its hull of competing phases."]}}